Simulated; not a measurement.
{"series": "A molecule breaks one of a surface atom's bonds (the etchant: HCl; the proton's relay: none; the surface: Ge(110), with one H on each top Ge atom; the site: 1; the atom's end groups: Cl; the atom's bonds to the solid: 3; the kind of bond: one to the solid)", "what_changes": "the bond", "about": "These values are gathered from the members' own records, and the series may have further members that aren't given here. A pair of members is compared in the methods that have both. The methods disagree on it if two put it in opposite orders, each by more than any stated margin, and it's otherwise too close to tell if one is within that margin. Signs are counted likewise. A percentage is null where the mean size is within the margin. Agreement between methods doesn't show that they're right.", "quantities": [{"quantity": "the reaction energy, in eV", "methods_and_checks": [{"for": ["to *Ge (a back bond)"], "about": "Plane-wave PAW DFT on slabs in VASP 6.6.1, with no zero-point terms. A learned potential proposed the structures, r²SCAN+rVV10 converged them, and any other method is a single point on those. Where 17 saddles from the same search were set against experiments, mostly for small molecules on silicon and metals, r²SCAN+rVV10's energy from the gas was off by 0.38 eV on average (70% of their mean size), and too low in 16. Against seven measured activation energies of eliminations from silanes, halodisilanes and germanes in the gas, r²SCAN+rVV10 with zero-point terms was off by 0.18 eV on average (8%), and missed our mark on the changes between like reactions (0.28 eV off, or about 100% of their mean size). On those molecules ωB97M-V (7%) and CCSD(T) (5%) met our marks. The highest step of one atom's removal didn't predict the measured activation energies of eight whole etches of Si and SiO₂, and missed our mark. Three of those, all by halogens or their atoms, had a stage for which no path to a stable product was found, and the other five were off by 0.8 eV on average (about 80%). These checks, and any counts of repeated searches, are from calculations in our DFT code, another code. The quickest 26 of 28 steps that were searched afresh in both codes had the same sort of outcome, though in one a search found only a part of the path. Their r²SCAN+rVV10 barriers and other energies differed by a mean 0.018 eV (under 2%), and by at most 0.05 eV but for two reaction energies (0.13 and 0.28 eV), whose searches probably found different products. The other 2 weren't compared. RPBE has no dispersion term, so can put a state that dispersion binds, as it does a large adsorbed molecule, far too high. The methods' agreement is therefore also counted without it. A value “on a cluster” is a hybrid's on the slab, corrected to the named method on a cluster that is cut from it, and so isn't independent of that hybrid's."}, {"for": ["to *GeH (a chain bond)"], "about": "Plane-wave PAW DFT on slabs in VASP 6.6.1, with no zero-point terms. A learned potential proposed the structures, r²SCAN+rVV10 converged them, and any other method is a single point on those. Where 17 saddles from the same search were set against experiments, mostly for small molecules on silicon and metals, r²SCAN+rVV10's energy from the gas was off by 0.38 eV on average (70% of their mean size), and too low in 16. Against seven measured activation energies of eliminations from silanes, halodisilanes and germanes in the gas, r²SCAN+rVV10 with zero-point terms was off by 0.18 eV on average (8%), and missed our mark on the changes between like reactions (0.28 eV off, or about 100% of their mean size). On those molecules ωB97M-V (7%) and CCSD(T) (5%) met our marks. The highest step of one atom's removal didn't predict the measured activation energies of eight whole etches of Si and SiO₂, and missed our mark. Three of those, all by halogens or their atoms, had a stage for which no path to a stable product was found, and the other five were off by 0.8 eV on average (about 80%). These checks, and any counts of repeated searches, are from calculations in our DFT code, another code. The quickest 26 of 28 steps that were searched afresh in both codes had the same sort of outcome, though in one a search found only a part of the path. Their r²SCAN+rVV10 barriers and other energies differed by a mean 0.018 eV (under 2%), and by at most 0.05 eV but for two reaction energies (0.13 and 0.28 eV), whose searches probably found different products. The other 2 weren't compared. RPBE has no dispersion term, so can put a state that dispersion binds, as it does a large adsorbed molecule, far too high. The methods' agreement is therefore also counted without it."}], "members": [{"member": "to *Ge (a back bond)", "r²SCAN+rVV10": -0.1, "HSE06-D3(BJ)": -0.02, "rev-vdW-DF2": -0.11, "RPBE": 0.17, "ωB97M-V on a cluster": -0.07}, {"member": "to *GeH (a chain bond)", "r²SCAN+rVV10": 1.01, "HSE06-D3(BJ)": 1.02, "rev-vdW-DF2": 1.02, "RPBE": 1.66}], "agreement": {"margin": 0.03, "all methods but RPBE and ωB97M-V on a cluster": {"on_each_member's_sign": {"agree": 1, "disagree": 0, "too_close_to_tell": 1}, "on_each_pair's_order": {"agree": 1, "disagree": 0}}, "all methods": {"on_each_member's_sign": {"agree": 1, "disagree": 1}, "on_each_pair's_order": {"agree": 1, "disagree": 0}}, "HSE06-D3(BJ) against r²SCAN+rVV10": {"on_each_member's_sign": {"agree": 1, "disagree": 0, "too_close_to_tell": 1}, "on_each_pair's_order": {"agree": 1, "disagree": 0}, "mean_difference": 0.045, "mean_absolute_difference_as_percent_of_the_mean_size": 8.1, "mean_absolute_difference_in_changes_between_members_as_percent_of_their_mean_size": 6.3}, "rev-vdW-DF2 against r²SCAN+rVV10": {"on_each_member's_sign": {"agree": 2, "disagree": 0}, "on_each_pair's_order": {"agree": 1, "disagree": 0}, "mean_difference": 0.0, "mean_absolute_difference_as_percent_of_the_mean_size": 1.8, "mean_absolute_difference_in_changes_between_members_as_percent_of_their_mean_size": 1.8}, "RPBE against r²SCAN+rVV10": {"on_each_member's_sign": {"agree": 1, "disagree": 1}, "on_each_pair's_order": {"agree": 1, "disagree": 0}, "mean_difference": 0.46, "mean_absolute_difference_as_percent_of_the_mean_size": 82.9, "mean_absolute_difference_in_changes_between_members_as_percent_of_their_mean_size": 34.2}}}]}